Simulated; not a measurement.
{"formula": "Ag2ReCl6", "space_group": "R-3", "property": "phonon spectrum", "method": {"name": "harmonic phonons by finite displacements in r²SCAN+rVV10", "program": "The DFT code for the forces and phonopy 4.13 for the interpolation, with our own scripts for the force constants and sums", "known_error": "In our tests of r²SCAN on magnetic insulators, mostly with a U, the highest optical frequency at Γ, without any longitudinal shift, was typically 1% from the measured one and at worst 35% (17 crystals), and the entropy, which lacks the spins' part, up to 22% too low (4)."}, "notes": ["The force constants are from frozen waves at 8 distinct wavevectors, on a superlattice that is at least 12 Å across.", "Its magnetic state has less symmetry than its space group, as has any distortion that comes with it, which can split modes, and where it makes two kinds of one named point, the softer is listed.", "The LO–TO splitting is from Born charges and ε∞ found by perturbation theory with PBEsol+U, on the crystal as relaxed in PBEsol+U, with a U of 2.5 eV on Re, so the longitudinal modes and the highest frequency are less sure than the rest.", "The sums over the modes are given whether or not the crystal survives to each temperature, and leave out anharmonicity, thermal expansion and the spins' part.", "An instability between the calculated wavevectors could be missed, as could a weak one to a uniform strain.", "The Debye temperature is that of a Debye spectrum with the same mean frequency, and can lie far from the usual one, which rests on the sound waves.", "The dispersion's lines are in the reciprocal axes of the conventional cell, and run from Γ up to the wave that doubles the primitive cell. A point with * is interpolated, which is least sure for the lowest branches, and can make a real mode imaginary. At ζ = 0 the longitudinal modes have their shift for that direction. The moments make some equivalent directions unlike. Each line is only one of those, and its indices don't say which.", "Wavevectors q are in the reciprocal axes of the conventional cell.", "The values leave out spin–orbit coupling.", "The remaining notes are on the crystal's structure and ground state.", "Without a U, the gap in r²SCAN+rVV10 of a compound with moments on an open d shell can be several times too narrow.", "With spin–orbit coupling a gap in r²SCAN+rVV10 is usually too narrow, so it needn't be nearer the real one than the gap without.", "The magnetic orders were compared without spin–orbit coupling, which is strong on Re, and can change which is lowest.", "r²SCAN+rVV10 can choose the wrong magnetic order, or give one to a crystal that really has none."], "caution": "Some of these results are doubtful; see the notes after them.", "values": {"has_imaginary_modes": false, "highest_frequency_cm-1": 350, "optical_frequencies_at_gamma_cm-1": [18, 20, 44, 47, 78, 80, 88, 91, 126, 127, 147, 155, 173, 203, 207, 208, 212, 213, 298, 299, 303, 303, 304, 350], "frequencies_at_zone_boundary_cm-1": {"q = (1/2, 0, 1/2)": [15, 19, 30, 43, 45, 47, 54, 78, 83, 87, 88, 126, 136, 149, 151, 174, 204, 206, 207, 212, 213, 297, 299, 301, 306, 324, 347], "q = (0, 1/2, 1)": [17, 24, 32, 40, 47, 53, 70, 76, 83, 86, 91, 131, 139, 141, 153, 175, 201, 207, 208, 209, 213, 299, 299, 307, 307, 318, 345], "q = (0, 0, 3/2)": [20, 27, 28, 43, 44, 45, 75, 82, 84, 88, 89, 132, 134, 138, 161, 175, 198, 208, 209, 209, 211, 297, 298, 302, 302, 335, 345]}, "dispersion_cm-1": {"(ζ, 0, 0)": {"ζ = 0": [0, 0, 0, 18, 20, 44, 47, 80, 83, 88, 91, 126, 127, 147, 155, 173, 203, 207, 212, 213, 216, 299, 299, 303, 304, 328, 350], "ζ = 3/4*": [18, 31, 32, 40, 45, 52, 64, 76, 85, 86, 88, 129, 137, 142, 157, 174, 200, 206, 209, 210, 213, 297, 299, 301, 310, 326, 346], "ζ = 3/2": [17, 24, 32, 40, 47, 53, 70, 76, 83, 86, 91, 131, 139, 141, 153, 175, 201, 207, 208, 209, 213, 299, 299, 307, 307, 318, 345]}, "(ζ, ζ, 0)": {"ζ = 0": [0, 0, 0, 18, 20, 44, 47, 80, 83, 88, 91, 126, 127, 147, 155, 173, 203, 208, 212, 213, 216, 299, 299, 303, 303, 328, 350], "ζ = 1/3*": [14, 23, 37, 40, 42, 51, 66, 69, 72, 91, 99, 131, 135, 149, 149, 175, 203, 206, 206, 211, 213, 296, 300, 303, 313, 318, 346], "ζ = 1/2": [17, 23, 33, 40, 47, 50, 71, 74, 82, 86, 90, 132, 140, 141, 154, 175, 201, 207, 208, 209, 212, 299, 300, 307, 308, 319, 345]}, "(0, 0, ζ)": {"ζ = 0": [0, 0, 0, 18, 44, 47, 56, 78, 80, 88, 91, 126, 127, 155, 155, 173, 203, 207, 208, 212, 213, 299, 299, 303, 304, 330, 350], "ζ = 3/4*": [18, 21, 21, 40, 43, 45, 60, 81, 82, 88, 90, 129, 131, 144, 162, 173, 201, 206, 208, 212, 213, 297, 298, 303, 304, 332, 348], "ζ = 3/2": [20, 27, 28, 43, 44, 45, 75, 82, 84, 88, 89, 132, 134, 138, 161, 175, 198, 208, 209, 209, 211, 297, 298, 302, 302, 335, 345]}}, "density_of_states": {"bin_width_cm-1": 20, "percent_of_modes": [4, 8, 11, 7, 10, 0, 8, 7, 4, 0, 18, 0, 0, 0, 7, 9, 3, 4]}, "mean_frequency_cm-1": 158, "mean_frequency_by_element_cm-1": {"Ag": 61, "Re": 136, "Cl": 193}, "debye_temperature_of_the_mean_frequency_K": 302, "widest_gap_cm-1": 78, "branch_groups": [{"branches": 11, "range_cm-1": [0, 100], "kinetic_energy_percent": {"Ag": 49, "Cl": 36, "Re": 15}}, {"branches": 4, "range_cm-1": [125, 162], "kinetic_energy_percent": {"Cl": 84, "Re": 12}}, {"branches": 1, "range_cm-1": [172, 176], "kinetic_energy_percent": {"Cl": 87, "Ag": 13}}, {"branches": 5, "range_cm-1": [198, 217], "kinetic_energy_percent": {"Cl": 88}}, {"branches": 5, "range_cm-1": [295, 335], "kinetic_energy_percent": {"Cl": 87, "Re": 12}}, {"branches": 1, "range_cm-1": [344, 350], "kinetic_energy_percent": {"Cl": 100}}], "zero_point_energy_meV_per_atom": 29.3, "vibrational_free_energy_meV_per_atom": {"50 K": 27, "100 K": 20, "200 K": -5, "298 K": -42, "600 K": -196, "1000 K": -461}, "vibrational_entropy_J_per_K_mol_atoms": {"50 K": 8.6, "100 K": 17.7, "200 K": 31.1, "298 K": 40.1, "600 K": 56.9, "1000 K": 69.5}, "isochoric_heat_capacity_J_per_K_mol_atoms": {"50 K": 9.9, "100 K": 16.4, "200 K": 21.8, "298 K": 23.4, "600 K": 24.5, "1000 K": 24.8}, "isochoric_specific_heat_at_298_K_J_per_g_K": 0.342, "mean_on_site_force_constant_N_per_m": {"Ag": 41, "Re": 315, "Cl": 96}, "rms_displacement_along_one_axis_at_298_K_Å": {"Ag": 0.288, "Re": 0.126, "Cl": 0.16}, "rms_displacement_along_one_axis_at_0_K_Å": {"Ag": 0.067, "Re": 0.036, "Cl": 0.061}, "rms_displacement_by_axis_at_298_K_Å": {"Ag": {"c": 0.436, "perpendicular to c": 0.171}, "Re": {"c": 0.132, "perpendicular to c": 0.124}, "Cl": {"c": 0.17, "perpendicular to c": 0.154}}}, "structure": {"cell": {"a": 6.497, "c": 16.615}, "sites": [["Ag", "6c", 0, 0, 0.2372], ["Re", "3a", 0, 0, 0], ["Cl", "18f", 0.0142, 0.399, 0.7485]], "relaxed_in": "r²SCAN+rVV10", "starting_structure": "a measured one from the Crystallography Open Database"}, "ground_state": {"method": "r²SCAN+rVV10", "program": "dft", "energy_above_hull_meV_per_atom": 0, "magnetic_order": "antiferromagnetic"}, "notes_on_the_results": {"notes": ["The optical frequencies at Γ are without the shift of the longitudinal modes, which takes none above the highest.", "The zone's boundary is listed only where a wave doubles the cell. The softest mode there has 92% of its kinetic energy on Ag, and moves the atoms mostly along c. Ag moves furthest.", "The displacements are rough, since they rest on long waves that slide layers, chains or molecules past one another.", "The forces are those of its calculated antiferromagnetic order at 0 K.", "The remaining notes are on the crystal's structure and ground state.", "The crystal's relaxation moved far from the starting structure.", "In its magnetic order, a distortion strains the crystal by up to 0.4% and shifts atoms by up to 0.02 Å, which is averaged out in the structure that is given."]}, "run_times": {"this_property": ["r²SCAN+rVV10 single point, 136 runs (spin-polarised): from 18 s (18 atoms, 96 k-points) to 65 s (36 atoms, 48 k-points) on 16 vCPUs (AMD EPYC), summing to 98 min.", "PBEsol+U single point (18 atoms, 24 k-points, spin-polarised): 19 s on 4 vCPUs (AMD EPYC).", "PBEsol+U relaxation, 2 runs (18 atoms, spin-polarised): 18 s (96 k-points, 2 steps) and 23 s (24 k-points, 11 steps) on 16 vCPUs (AMD EPYC).", "PBEsol+U single point with band energies, 2 runs (18 atoms, 96 k-points, spin-polarised): 28 s (bands at 62 k-points) and 35 s (bands at 114 k-points) on 16 vCPUs (AMD EPYC).", "PBEsol+U DFPT permittivity and Born charges with their ground state (18 atoms, 36 k-points, further k-points of its own for the field's response, spin-polarised): 63 s on 16 vCPUs (AMD EPYC).", "phonopy, phonon spectrum and thermal properties from given force constants (9 atoms): 3 s on 4 vCPUs (AMD EPYC).", "phonopy, phonon density of states from given force constants (9 atoms): 2 s on 4 vCPUs (AMD EPYC).", "phonopy, phonon dispersion from given force constants (9 atoms): 1 s on 4 vCPUs (AMD EPYC).", "Together these used 27 vCPU-hours."]}}